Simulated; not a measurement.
{"formula": "ZrPt2", "space_group": "I4/mmm", "property": "optical response and colour of a metal", "method": {"name": "r²SCAN", "program": "dft", "known_error": "In our tests on 21 metals, its reflectance near 633 nm missed the measured one by 4 percentage points in the median, but by 19 to 28 in copper, TiN and AuAl₂, and in an earlier test by 38 in VN."}, "notes": ["The spectrum is that of independent particles, without local fields or spin–orbit coupling. The free electrons' damping isn't calculated, but taken as 0.1 eV. The transitions between bands are smeared by 0.1 eV, and their lifetimes, which would smooth peaks and dips, are left out.", "A reflectance is a flat surface's at normal incidence, and the colour is that of its mirror reflection in daylight. They and ε are means over polarisations. The film is free-standing and has that mean ε, and the sunlight is AM1.5G. The sphere is far smaller than the wavelength, and a value for a range is a mean over photon energy. The dip is the lowest clear local minimum from 390 to 750 nm, and its place is only rough.", "The lowest plasmon is taken as the first energy at which ε₁ rises through zero with an ε₂ under 2, or under 5 if that zero is sharp. The strongest peak of energy loss can lie far higher. Over 8 eV ε₁ often grazes zero, so the plasmon can be many eV wide, and another zero could have counted. Its energy hasn't been tested against measurement."], "structure": {"cell": {"a": 3.476, "c": 8.679}, "sites": [["Zr", "2a", 0, 0, 0], ["Pt", "4e", 0, 0, 0.3392]], "relaxed_in": "r²SCAN", "starting_structure": "a calculated one from the Alexandria database"}, "values": {"unscreened_plasma_energy_of_free_electrons_eV": 4.34, "least_unscreened_plasma_energy_over_polarisations_eV": 3.92, "polarisation_of_plasmon_and_onset": "across c", "lowest_plasmon_eV": 11.87, "interband_onset_eV": null, "reflectance_percent": {"450 nm": 45, "550 nm": 42, "633 nm": 42, "650 nm": 43}, "permittivity_at_633_nm": {"ε1": 7.8, "ε2": 12}, "dip_in_reflectance": {"wavelength_nm": 610, "reflectance_percent": 42}, "interband_ε2": {"0.5 eV": 24, "0.75 eV": 20, "1 eV": 22, "1.25 eV": 26, "1.5 eV": 21, "2 eV": 12, "3 eV": 18, "5 eV": 12}, "colour_CIELAB": {"L*": 71, "a*": 1, "b*": -3, "C*": 3}, "sunlight_absorbed_by_an_opaque_piece_percent": 50, "daylight_through_a_10_nm_film_percent": 31, "width_of_hyperbolic_range_eV": 0.0, "absorption_of_a_small_sphere_in_water_um2_per_um3": {"400 to 700 nm": 9.4, "700 to 1350 nm": 5.2}, "mean_interband_ε2_from_800_to_2500_nm": 23}, "ground_state": {"method": "r²SCAN", "program": "dft", "energy_above_hull_meV_per_atom": 74, "magnetic_order": "none"}, "notes_on_the_results": {"notes": ["The free electrons' plasma energy is 4.34 eV (4.5 across c and 3.9 along c). The plasmon is given for light polarised across c, where the crystal conducts best. That polarisation's ε₁ first rises through zero at 0.81 eV, but with an ε₂ of 28 that is too damped to count as a plasmon. The lowest zero that is sharp, or has little loss, is the plasmon at 11.87 eV.", "Up to 8 eV, the mean ε₂ of the transitions between bands has local peaks of 24 at 0.5 eV, 26 at 1.2 eV and 28 at 4.0 eV. For light polarised across c, the ε₂ of the transitions between bands is already over 1 at 0.3 eV, the lowest energy that is looked at, so no onset is given. A clear window, in which it stays under 1 just above the plasmon, is looked for only where the plasmon lies under 5 eV.", "The absorption of a small sphere of it in water has no strong, clear peak between 0.5 and 5 eV, but rises to 46 μm² per μm³ by 5 eV. The sphere's plasmon needs ε₁ near −3.5 and a small ε₂.", "From 1.37 eV to 1.77 eV, ε₁ is negative for one polarisation and positive for another, and that is the widest of several such stretches. But to count as hyperbolic it has to be larger in size than ε₂ in both, and no such range is 0.05 eV wide. Within that stretch it comes nearest at 1.56 eV, where ε is −3.7 + 23i across c and 13 + 12i along c."]}, "run_times": {"this_property": ["r²SCAN single point with independent-particle optics (3 atoms, 1,125 k-points, 57 bands, k·p interpolation between the k-points): 45 s on 4 vCPUs (Intel Xeon)."]}}